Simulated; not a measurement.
{"formula": "TiNi3Zn2", "space_group": "P4/mmm", "property": "Bader charges", "method": {"name": "r²SCAN, with Bader's analysis of the density", "program": "our DFT code", "known_error": "In our tests on over 100 crystals, our DFT code's and VASP's mean charges of an element differed by 0.01 e in the median, and by about 0.3 e at most, in perchlorates, where our DFT code's match a calculation with all the electrons."}, "notes": ["Sites are numbered by element in the order of the structure's list, and are given only where an element's atoms differ by 0.05 e or more.", "A Bader charge is not an oxidation state: in a salt it's usually smaller, and in an alloy it also counts how the atoms share the space.", "Our own script averages the atoms' charges, and gives any maximum of the density on a bond between two like atoms of a non-metal or metalloid to those atoms.", "Electrons between the atoms, as in an electride, count as an atom's unless the density has a maximum there."], "caution": "The crystal's structure or ground state is in some doubt; see the notes after the results.", "values": {"mean_charges_e": {"Ti": 1.25, "Ni": -0.56, "Zn": 0.21}, "charges_of_unlike_sites_e": {"Ni1": -0.23, "Ni2": -0.72}, "mean_basin_volumes_Å3": {"Ti": 10.0, "Ni": 13.3, "Zn": 11.3}}, "structure": {"cell": {"a": 2.73, "c": 9.737}, "sites": [["Ti", "1a", 0, 0, 0], ["Ni", "1d", 0.5, 0.5, 0.5], ["Ni", "2h", 0.5, 0.5, 0.1785], ["Zn", "2g", 0, 0, 0.3401]], "relaxed_in": "r²SCAN", "starting_structure": "a calculated one from the Alexandria database"}, "ground_state": {"method": "r²SCAN", "program": "our DFT code", "energy_above_hull_meV_per_atom": 62, "magnetic_order": "ferromagnetic", "kind_of_order_is_decided_in_this_method": false}, "notes_on_the_results": {"notes": ["The remaining notes are on the crystal's structure and ground state.", "Another structure of this formula, one from Alexandria in space group P-3m1, lies 46 meV per atom below the crystal.", "The magnetic order is undecided, since the lowest states are too close to rank with confidence. DFT often gives a metal weak moments that the real one lacks, so this one's may not be real."]}, "run_times": {"this_property": ["Our DFT code, r²SCAN single point with Bader charges (6 atoms, 1,296 k-points, spin-polarised): 50 s on 4 vCPUs (AMD EPYC)."]}}